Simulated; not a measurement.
{"formula": "Tl6SeI4", "space_group": "P4/mnc", "property": "relaxed structure and ground state", "method": {"name": "vdW-DF-cx", "program": "VASP 6.6.1", "in_general": "The crystal is relaxed with density functional theory in VASP, a plane-wave PAW code, using vdW-DF-cx, a nonlocal van der Waals functional, with spin. DFT starts from a learned potential's guess (PET-MAD or PET-OMat) where that lies near the starting structure, and from the starting structure too where the guess goes far. A few collinear magnetic orders are tried wherever a moment survives, and the relaxation keeps the starting symmetry unless such an order lowers it. All this is at 0 K, for perfectly ordered crystals, without zero-point energy, spin–orbit coupling or a Hubbard U. VASP gives the energies, forces and stresses, and our own optimiser moves the atoms and the cell, with the stress corrected for the finite cutoff.", "caveats": ["Spin–orbit coupling, which is left out, may narrow this gap. In our tests on 202 insulators with thallium, pooled over methods from PBE and r²SCAN to hybrids and G₀W₀, it took 0.15 eV off the gap in the median, and up to 1.0."]}, "structure": {"cell": {"a": 9.06, "c": 9.631}, "sites": [["Tl", "4e", 0, 0, 0.308], ["Tl", "8h", 0.1128, 0.3192, 0], ["Se", "2a", 0, 0, 0], ["I", "8g", 0.162, 0.662, 0.25]], "relaxed_in": "vdW-DF-cx", "starting_structure": "a measured one from the Crystallography Open Database", "before_relaxation": {"space_group": "P4/mnc", "cell": {"a": 9.178, "c": 9.675}, "sites": [["Tl", "4e", 0, 0, 0.3054], ["Tl", "8h", 0.1095, 0.317, 0], ["Se", "2a", 0, 0, 0], ["I", "8g", 0.163, 0.663, 0.25]]}}, "values": {"volume_Å3_per_atom": 35.93, "density_g_per_cm3": 7.62, "formation_energy_eV_per_atom": -0.547, "band_gap_eV": 1.32, "least_direct_gap_eV": 1.32, "magnetic_order": "none"}, "measured": ["Measured at an unlisted temperature: a = 9.178 Å and c = 9.675 Å (Johnsen et al., Journal of the American Chemical Society, 2011; COD 4106340). The relaxed volume is 3.0% smaller. In the measured cell, the relaxed fractional coordinates put every atom within 0.04 Å of its measured place."], "notes_on_the_results": {"notes": ["Relaxed Tl₆SeI₄: space group P4/mnc, 22 atoms in the primitive cell, 35.93 Å³ per atom, 7.62 g/cm³", "Neighbours: Tl1 has 1 Se at 2.97 Å, 4 I at 3.44 Å and 1 Tl at 3.70 Å. Tl2 has 1 Se at 3.07 Å, 6 I (2 at 3.46, 2 at 3.47 and 2 at 3.96 Å) and 1 Tl at 3.86 Å. Se has 6 Tl (2 at 2.97 and 4 at 3.07 Å). I has 8 Tl (6 at 3.44 to 3.47 and 2 at 3.96 Å).", "Formation energy: −0.547 eV per atom, from hcp Tl (space group P6_3/mmc), trigonal Se (space group P3_121) and solid I₂ (space group Cmce).", "Magnetism: no moments survive from a start with parallel spins.", "Band gap (vdW-DF-cx): 1.32 eV, direct, at Γ. Spin–orbit coupling, which is left out, may narrow this gap. In our tests on 202 insulators with thallium, pooled over methods from PBE and r²SCAN to hybrids and G₀W₀, it took 0.15 eV off the gap in the median, and up to 1.0."]}, "run_times": {"this_calculation": ["VASP, vdW-DF-cx single point (22 atoms, 8 k-points, spin-polarised, light settings): 4.2 min on 32 vCPUs (AMD EPYC).", "The learned potential PET-OMat, finite-difference Hessian to precondition DFT's relaxation, 2 runs (22 atoms): 9 to 13 s each on 4 vCPUs (AMD EPYC).", "VASP, vdW-DF-cx relaxation, 2 runs (22 atoms): 9.6 min (36 k-points, 3 steps) and 11 min (8 k-points, 6 steps) on 32 vCPUs (AMD EPYC).", "VASP, vdW-DF-cx single point with band energies (22 atoms, 3×3×3 k-mesh, bands at 57 k-points): 8.1 min on 32 vCPUs (AMD EPYC).", "Together these used 17 vCPU-hours."]}}